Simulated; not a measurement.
{"formula": "Cs2PtBrCl5", "space_group": "I4mm", "property": "relaxed structure and formation energy", "method": {"name": "r²SCAN+rVV10", "program": "dft"}, "notes": ["A learned potential took the relaxation's first steps, and DFT finished it. No distortion of lower symmetry was looked for, except any that an order of spins or orbitals brings, so the crystal may be unstable against one.", "The values with spin–orbit coupling rest on a further run, with no atom moved. All the others leave it out.", "The hull is built from a list of measured and predicted phases of these elements, in the same method. Most of those were relaxed by a learned potential and then loosely by DFT, which in a few left the potential's cell as it was.", "In our tests the cohesive energies of 22 transition metals missed by 0.4 eV per atom on average, and a compound carries its elements' errors in proportion.", "A label such as Cl1 counts that element's sites, in the structure's order.", "The formation energy is relative to bcc Cs, fcc Pt, solid Br₂ and Cl₂ molecules.", "Our list of phases has no other structure of this formula, so none was compared.", "In our tests on compounds of Rh, Ir, Pd, Pt or Au with oxygen or a halogen, the gap in r²SCAN+rVV10 was typically 30 to 50% narrower than HSE06's, which may itself be too wide.", "With spin–orbit coupling a gap in r²SCAN+rVV10 is usually too narrow, so it needn't be nearer the real one than the gap without."], "structure": {"cell": {"a": 7.295, "c": 10.033}, "sites": [["Cs", "4b", 0, 0.5, 0], ["Pt", "2a", 0, 0, 0.2499], ["Br", "2a", 0, 0, 0.0034], ["Cl", "2a", 0, 0, 0.4844], ["Cl", "8c", 0.2267, 0.2267, 0.25]], "relaxed_in": "r²SCAN+rVV10", "before_relaxation": {"source": "a calculated one from the Alexandria database", "space_group": "I4mm", "cell": {"a": 7.604, "c": 10.415}, "sites": [["Cs", "4b", 0, 0.5, 0], ["Pt", "2a", 0, 0, 0.2496], ["Br", "2a", 0, 0, 0.0102], ["Cl", "2a", 0, 0, 0.4767], ["Cl", "8c", 0.2193, 0.2193, 0.2499]]}}, "values": {"formation_energy_eV_per_atom": -1.529, "energy_above_hull_meV_per_atom": 3, "cohesive_energy_eV_per_atom": 3.28, "band_gap_eV": 1.95, "gap_is_direct": true, "least_direct_gap_eV": 1.95, "density_g_per_cm3": 4.47, "volume_Å3_per_atom": 29.66, "magnetic_order": "none", "formation_energy_with_spin_orbit_eV_per_atom": -1.534, "band_gap_with_spin_orbit_eV": 1.78, "least_direct_gap_with_spin_orbit_eV": 1.78, "dimensions_of_bonding": 3, "is_polar": true, "nearest_neighbours_Å": {"Pt–Cl": 2.34, "Pt–Br": 2.47, "Cs–Cl": 3.61}, "neighbours": {"Cs": "10 Cl (8 at 3.61 and 2 at 3.65 Å) and 2 Br at 3.65 Å [CsCl₁₀Br₂ cuboctahedron]", "Pt": "5 Cl (4 at 2.34 and 1 at 2.35 Å) and 1 Br at 2.47 Å [PtCl₅Br octahedron]", "Br": "1 Pt at 2.47 Å and 4 Cs at 3.65 Å", "Cl1": "1 Pt at 2.35 Å and 4 Cs at 3.65 Å", "Cl2": "1 Pt at 2.34 Å and 4 Cs at 3.61 Å"}, "lowest_mixture_of_other_formulas": [{"formula": "Cs2PtCl6", "space_group": "Fm-3m", "share_of_atoms": 0.833, "formation_energy_eV_per_atom": -1.592, "structure_is_from": "the Materials Project"}, {"formula": "Cs2PtBr6", "space_group": "Fm-3m", "share_of_atoms": 0.167, "formation_energy_eV_per_atom": -1.235, "structure_is_from": "the Materials Project"}], "energy_above_that_mixture_meV_per_atom": 3}, "notes_on_the_results": {"notes": ["No moments survive from a start with parallel spins.", "The band gap is direct, at the zone-boundary point k = (0, 0, 1). Here k is in the reciprocal axes of the conventional cell."], "on_the_method": {"known_error": "On compounds with a large volume per atom in our tests, it missed measured formation enthalpies by 0.06 eV per atom and volumes by 1.7% on average. Its competing phases and elements may have used any of our builds. Put on one zero, their energies agreed within 0.13 meV per atom in nine of ten, but about one magnetic run in fifty ended in another state."}}, "run_times": {"relaxation_and_ground_state": ["The learned potential PET-MAD, first guess at the structure, which DFT may not use (9 atoms): 14 s on 4 vCPUs (Intel Xeon).", "r²SCAN+rVV10 single point, 3 runs (9 atoms): from 6 s (3×3×3 k-mesh) to 14 s (45 k-points, spin-polarised) on 4 vCPUs, summing to 30 s.", "r²SCAN+rVV10 relaxation (9 atoms, 45 k-points, 5 steps): 20 s on 4 vCPUs (Intel Xeon).", "r²SCAN+rVV10 single point with band energies, 2 runs (9 atoms, 75 k-points): 9 s (bands at 8 k-points) and 13 s (bands at 37 k-points) on 4 vCPUs (AMD EPYC).", "r²SCAN+rVV10+SOC single point with band energies, 2 runs (9 atoms, 3×3×3 k-mesh): 10 s (with a search for the band edges over many further k-points) and 13 s (bands at 7 k-points) on 16 vCPUs (Intel Xeon).", "Together these used 12 vCPU-minutes."]}}